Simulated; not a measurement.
{"reaction": "GaH3(SMe2) → GaH3 + Me2S", "what": "Loss of SMe2 from (dimethyl sulfide)trihydridogallium as a neutral molecule, in the gas", "ligands": {"SMe2": "dimethyl sulfide"}, "about": "Each species is calculated as one uncharged molecule in vacuum, in its lowest form found, whatever its form in a real solid, liquid or vapour. Molecules are chosen to fill series, and some have never been made.", "series": ["Loss of SMe2 from MH3(SMe2) as a neutral molecule, in the gas", "Loss of L from GaH3L as a neutral molecule, in the gas", "Loss of SMe2 from Ga(SMe2)Z3 as a neutral molecule, in the gas"], "method": {"program": "The DFT code, in Gaussian basis sets, with all electrons and scalar relativity (X2C).", "structures": "Shapes, conformers and spins were searched with the learned potential OrbMol-v2. The lowest few of each spin were then relaxed in PBE0-D3(BJ), which also gave the harmonic vibrations. That used x2c-TZVPPall on C and H, and the energies' basis on other atoms.", "energies": "Single points on those structures, each with a search for lower electronic states, in x2c-TZVPPall (quadruple zeta from K on) with added diffuse functions, and with no counterpoise correction. Open shells are unrestricted, and so is a singlet where that lowers it. Each species has the spin that is lowest in ωB97M-V, which is the main method. ωB97M(2) is a double hybrid.", "CCSD(T)": "On restricted Hartree–Fock orbitals, in x2c-TZVPPall, plus MP2's change on going to x2c-QZVPPall with added diffuse functions. Hf to Hg instead have cc-pwCVTZ-PP and cc-pwCVQZ-PP, with core potentials. The valence is correlated, with any shells just under it, and the rest is frozen. It isn't extrapolated to a complete basis.", "thermal_terms": "An ideal gas at 1 bar, of rigid rotors with PBE0-D3(BJ)'s unscaled harmonic vibrations. The entropy of modes under about 100 cm⁻¹ is damped by Grimme's formula. Only one conformer counts, so entropies and free energies of floppy molecules are rough. All the methods share these terms, and the spin–orbit shift.", "charges_and_bond_orders": "Intrinsic charges and spin populations come from the DFT code's own form of intrinsic atomic orbitals, and bond orders are Wiberg–Mayer indices in similar orbitals.", "spin_orbit_coupling": "Only degenerate radicals' first-order lowering is counted, from their PBE0 orbitals, or for a free atom from the DFT code's built-in PBE atom."}, "check_against_measurements": "On 25 measured binding enthalpies of neutral ligands (mostly CO on transition metals, and amines and ethers on group 13), ωB97M-V is off by a mean of 13 kJ/mol (12%), and misses the marks that were set beforehand. Its changes between like molecules are 52% off, and 23 of the 27 clear ones have the right sign. The other methods' mean errors are PBE0-D3(BJ) 14% (a miss), r²SCAN-D4 17% (a miss), ωB97M(2) 27% (a miss), CCSD(T) 9.9% on 18. CCSD(T)'s leaves out 2 cases with a free Cu atom or opposed spins, withheld by a rule made after this check showed that such values can be far off.", "check_of_the_search": "Of 139 random reactions that were searched again, with 2.5 times the effort and other random starts, 0 of 263 species and 2 of 32 saddles came out over 4 kJ/mol lower. The largest fall in a barrier was 41 kJ/mol (13%). The reaction enthalpies moved by a mean of 0.1 kJ/mol (0.04%). That leaves out 1 whose repeat hadn't ended.", "products_less_reactants": {"enthalpy_at_298_K_kJ_per_mol": {"ωB97M-V": 71.2, "PBE0-D3(BJ)": 78.7, "r²SCAN-D4": 82.6, "ωB97M(2)": 74.5, "CCSD(T)": 74.3}, "agreement": "The 5 values agree on its sign. They span 11 kJ/mol, or 16% of ωB97M-V's.", "its_parts_kJ_per_mol": {"ωB97M-V electronic energy": 78.0, "spin–orbit shift": 0.0, "PBE0-D3(BJ) zero-point energy": -8.6, "heating to 298 K": 1.7}, "PBE0-D3(BJ)_entropy_at_298_K_J_per_mol_K": 132, "ωB97M-V_Gibbs_energy_at_1_bar_kJ_per_mol": {"298 K": 32, "500 K": 5, "700 K": -21}, "D3(BJ)_dispersion's_part_of_PBE0's_value_kJ_per_mol": 10.4}, "the_broken_bond_in_PBE0-D3(BJ)": {"ligand": "SMe2", "distances_Å": {"Ga–S": 2.481}, "bond_order": 0.53, "relaxed_force_constant_N_per_m": 63, "ligand's_intrinsic_charge_e": 0.33, "ligand's_Bader_charge_e": 0.13, "electronic_energy_to_part_the_unrelaxed_fragments_kJ_per_mol": 98, "their_relaxation_afterwards_kJ_per_mol": {"the rest": -11, "the ligand": -1}}, "ceilings_on_the_rate": {"method": "A rough ceiling, as no path was searched: the equilibrium constant, times the rate at which the two products would rejoin if every collision of hard spheres 5 Å across did so, and at most kT/h. A barrier to rejoining, a change of spin or the need to line up makes the real rate lower, perhaps by powers of ten. It's the forward rate alone, in the high-pressure limit, so a small molecule at a reactor's pressure can be far slower, and a surface far faster. The rates aren't checked against measurements, and an error of 10 kJ/mol changes one 8-fold at 300 °C. The methods share their entropies, whose error can be tenfold too, and isn't in the spread.", "200 °C": {"log10_of_the_rate_per_s": {"ωB97M-V": 8.9, "PBE0-D3(BJ)": 8.1, "r²SCAN-D4": 7.6, "ωB97M(2)": 8.5, "CCSD(T)": 8.6}, "spread_across_methods_in_powers_of_ten": 1.3, "in_ωB97M-V": {"set_by": "the products' parting", "ΔH_kJ_per_mol": 69, "log10_of_the_prefactor_of_exp(−ΔH/RT)_per_s": 16.5}}, "300 °C": {"log10_of_the_rate_per_s": {"ωB97M-V": 10.2, "PBE0-D3(BJ)": 9.5, "r²SCAN-D4": 9.2, "ωB97M(2)": 9.9, "CCSD(T)": 9.9}, "spread_across_methods_in_powers_of_ten": 1.0, "in_ωB97M-V": {"set_by": "the products' parting", "ΔH_kJ_per_mol": 68, "log10_of_the_prefactor_of_exp(−ΔH/RT)_per_s": 16.4}}, "400 °C": {"log10_of_the_rate_per_s": {"ωB97M-V": 11.1, "PBE0-D3(BJ)": 10.6, "r²SCAN-D4": 10.3, "ωB97M(2)": 10.9, "CCSD(T)": 10.9}, "spread_across_methods_in_powers_of_ten": 0.9, "in_ωB97M-V": {"set_by": "the products' parting", "ΔH_kJ_per_mol": 66, "log10_of_the_prefactor_of_exp(−ΔH/RT)_per_s": 16.3}}}, "species": [{"species": "GaH3(SMe2)", "name": "(dimethyl sulfide)trihydridogallium", "formula": "C2H9GaS", "spin": "singlet", "starts_relaxed": {"by the learned potential": 32, "by DFT, until clearly higher": 1}, "in_PBE0-D3(BJ)": {"bonds_to_the_centre": [{"ligand": "H", "count": 2, "distances_Å": {"Ga–H": 1.561}, "bond_order": 0.95, "relaxed_force_constant_N_per_m": 215, "ligand's_intrinsic_charge_e": -0.16}, {"ligand": "H", "count": 1, "distances_Å": {"Ga–H": 1.572}, "bond_order": 0.94, "relaxed_force_constant_N_per_m": 205, "ligand's_intrinsic_charge_e": -0.19}, {"ligand": "SMe2", "count": 1, "distances_Å": {"Ga–S": 2.481}, "bond_order": 0.53, "relaxed_force_constant_N_per_m": 63, "ligand's_intrinsic_charge_e": 0.33}], "angles_degrees": {"H–Ga–H": [118, 119], "H–Ga–S": [95, 99]}, "centre's_charge_e": {"intrinsic": 0.19, "Bader": 1.14}, "dipole_moment_D": 4.32, "highest_filled_level_eV": -7.64, "orbital_gap_eV": 7.25, "zero_point_energy_kJ_per_mol": 256.6, "entropy_at_298_K_J_per_mol_K": 369, "strongest_harmonic_infrared_bands_[cm⁻¹,km/mol]": [[708, 97], [729, 242], [751, 194], [1893, 221], [1940, 358]], "atoms_Å": "Ga 0.000 0.000 0.000; H -0.128 -1.299 -0.857; H -0.750 1.294 -0.450; H 1.286 0.167 0.889; C -1.125 0.708 3.020; S -1.471 -0.644 1.891; C -0.475 -1.943 2.629; H -1.520 0.478 4.008; H -1.625 1.589 2.622; H -0.051 0.890 3.061; H 0.565 -1.622 2.689; H -0.548 -2.809 1.974; H -0.863 -2.195 3.614"}}, {"species": "GaH3", "name": "gallium trihydride", "formula": "H3Ga", "spin": "singlet", "starts_relaxed": {"by the learned potential": 16, "by DFT, until clearly higher": 3}, "in_PBE0-D3(BJ)": {"bonds_to_the_centre": [{"ligand": "H", "count": 3, "distances_Å": {"Ga–H": 1.554}, "bond_order": 0.95, "relaxed_force_constant_N_per_m": 228, "ligand's_intrinsic_charge_e": -0.16}], "angles_degrees": {"H–Ga–H": [120]}, "centre's_charge_e": {"intrinsic": 0.47, "Bader": 1.18}, "dipole_moment_D": 0.0, "highest_filled_level_eV": -8.59, "orbital_gap_eV": 6.77, "zero_point_energy_kJ_per_mol": 49.2, "entropy_at_298_K_J_per_mol_K": 218, "strongest_harmonic_infrared_bands_[cm⁻¹,km/mol]": [[732, 157], [766, 275], [1989, 496]], "atoms_Å": "Ga 0.000 0.000 0.000; H 0.301 0.939 -1.200; H 1.107 -0.299 1.048; H -1.408 -0.639 0.152"}}, {"species": "Me2S", "name": "dimethyl sulfide", "formula": "C2H6S", "smiles": "CSC", "spin": "singlet"}], "run_times": ["search over shapes, conformers and spins, with the learned potential OrbMol-v2, 3 runs (4 to 13 atoms): 14 to 43 s each on 4 vCPUs (AMD EPYC).", "PBE0-D3(BJ) relaxations and vibrations, in the DFT code, 3 runs (4 to 13 atoms): 12 to 122 s each on 4 vCPUs (AMD EPYC).", "single points in four functionals, with PBE0's charges and bond orders, in the DFT code, 3 runs (4 to 13 atoms): 22 to 78 s each on 4 vCPUs (AMD EPYC).", "CCSD(T) in a triple-zeta basis, and MP2 in a quadruple-zeta one, in the DFT code (13 atoms): 43 s on 16 vCPUs (AMD EPYC).", "CCSD(T) in a triple-zeta basis, and MP2 in a quadruple-zeta one, in the DFT code (4 atoms): 6 s on 4 vCPUs (AMD EPYC).", "CCSD(T) in a triple-zeta basis, and MP2 in a quadruple-zeta one, in the DFT code (9 atoms): 10 s on 8 vCPUs (AMD EPYC).", "PBE0-D3(BJ) single points of the two unrelaxed fragments, in the DFT code (4 atoms): 7 s on 4 vCPUs (AMD EPYC)."]}